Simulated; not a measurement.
{"formula": "LiBa3IrO6", "space_group": "C2/c", "property": "magnetic ordering temperature, exchange couplings and magnons", "method": {"name": "r²SCAN fit to collinear orders' energies, with a classical Monte Carlo", "program": "The DFT code and UppASD 6.0.2", "known_error": "On insulators in our tests, it came within a quarter of the measured ordering temperature for 8 of 17, and was mostly too high."}, "notes": ["These values belong to the calculated collinear order, which may well not be the real one, and another order would have others.", "The couplings are from the energies of collinear orders, with the relaxed crystal held. 13 runs were made, in cells of up to 88 atoms. The k-meshes have 16 to 36 points.", "The Curie–Weiss temperature is much rougher than an ordering temperature, and can have the wrong sign where couplings compete.", "With the same couplings, quantum spins S would have mean-field and Curie–Weiss temperatures (S + 1)/S times as large as these classical ones.", "The values leave out spin–orbit coupling.", "The remaining notes are on the crystal's structure and ground state.", "The magnetic orders were compared without spin–orbit coupling, which is strong on Ir, and can change which is lowest.", "r²SCAN can choose the wrong magnetic order, or give one to a crystal that really has none."], "caution": "Some of these results are doubtful; see the notes after them.", "values": {"neel_temperature_K": null}, "structure": {"cell": {"a": 9.511, "b": 10.145, "c": 7.099, "beta": 93.5}, "sites": [["Li", "4e", 0, 0.7359, 0.25], ["Ba", "4e", 0, 0.3941, 0.25], ["Ba", "8f", 0.1834, 0.0721, 0.3971], ["Ir", "4c", 0.25, 0.25, 0], ["O", "8f", 0.0788, 0.1591, 0.0552], ["O", "8f", 0.1312, 0.4051, 0.9096], ["O", "8f", 0.2205, 0.1845, 0.7305]], "relaxed_in": "r²SCAN", "starting_structure": "a calculated one from the Open Quantum Materials Database"}, "ground_state": {"method": "r²SCAN", "program": "dft", "energy_above_hull_meV_per_atom": 0, "magnetic_order": "antiferromagnetic", "kind_of_order_is_decided_in_this_method": false}, "notes_on_the_results": {"notes": ["The fit is too poor for any of the figures below to be given as a value. Such a misfit comes from couplings of more than two spins, from orbitals that are filled differently in different orders, or from longer couplings than could be fitted.", "They are fitted to E = −Σ J e·e over pairs of unit vectors, so a positive J favours parallel spins. There are 6 couplings, out to 7.1 Å, which take in those of longer bonds. Of the couplings, 4 are too small to tell from none, and taken as none. The fit misses the energies by 0.27 meV per spin, where those energies span 3.6 meV per spin. The spins are Ir 2.0 μB, by the orders' net moments.", "The chief couplings in meV, each with the first atom's number of such neighbours and how their spins lie: Ir–Ir +0.56 (2 at 5.76 Å, opposed), −1.26 (2 at 6.10 Å, opposed).", "All of one atom's couplings add up to: Ir +1.40 meV. In such a sum each counts as positive where it favours this order. In the model, parallel spins lie 1.4 meV per spin above this order, with the structure held.", "Cooled in UppASD, the model ends in a spiral or canted state, 1.1 meV per spin below this order. That gain is 61.5% of the cooled state's energy. In that state the Ir–Ir pairs at 5.76 Å that are opposed in this order have a mean cosine of +1.00.", "In a classical Monte Carlo (UppASD) the cooled state orders at 5.8 K, against 14 K in mean field. That state isn't the collinear order that was calculated. In one direction its order has next to no stiffness, since its layers or chains are hardly coupled or since couplings cancel, and a lone layer or chain of such spins never quite orders. So the Monte Carlo's figure is only an estimate: the temperature at which the order spreads across the finite sample that was simulated, or across one of its layers. Whether and where the real crystal orders would depend on its anisotropy and on quantum fluctuations, which are left out. The Curie–Weiss temperature is −5.4 K for these classical spins.", "The remaining notes are on the crystal's structure and ground state.", "The crystal's relaxation began in space group R-3c with 22 atoms in the primitive cell, and didn't keep that symmetry.", "Against the structure on which the magnetic orders were first compared, the lowest one's relaxation strains the crystal by up to 1.7% and shifts atoms by up to 0.14 Å.", "Without a U, the gap in r²SCAN of a compound with moments on an open d shell can be several times too narrow.", "By the formula's charges, its Ir has four 5d electrons, and in an octahedron spin–orbit coupling usually leaves such an ion with no moment (J = 0). So the real crystal may well have no moments on Ir, and no order of them. In our tests K₂OsBr₆ and Ba₂YIrO₆ kept their moments even with the coupling, though both are really non-magnetic (Warzanowski et al., doi:10.1103/PhysRevB.108.125120, 2023; and Hammerath et al., arXiv:1707.06027, 2017)."]}, "run_times": {"this_property": ["r²SCAN single point, 13 runs (spin-polarised): from 28 s (44 atoms, 36 k-points) to 92 s (88 atoms, 18 k-points) on 16 vCPUs (Intel Xeon), summing to 11 min.", "UppASD, classical Heisenberg Monte Carlo temperature scan with the model's ground state (4 spins and 8 couplings per cell, supercells of some thousands of spins): 48 s on 16 vCPUs (AMD EPYC).", "Together these used 3.3 vCPU-hours."]}}